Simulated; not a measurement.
{"series": "Responses to fields and strains: HfO2 with n Sr on cation sites and n anion vacancies, in a cell of 32 formula units, as a (111) film at -2% strain", "what_changes": "the number n", "about": "These values are gathered from the members' own records, and the series may have further members that aren't given here. A pair of members is compared in the methods that have both. The methods disagree on it if two put it in opposite orders, each by more than any stated margin, and it's otherwise too close to tell if one is within that margin. Signs are counted likewise. A percentage is null where the mean size is within the margin. Agreement between methods doesn't show that they're right.", "quantities": [{"quantity": "the polar phase's static permittivity normal to the film", "methods_and_checks": ["DFT, for one domain at 0 K, from structures that the learned potential PET-MAD proposed. Each functional has its own relaxations. Against measurements, the static permittivity of stress-free cells in r²SCAN+rVV10 had errors of −31 to +145% (8 values) in HfO2 and its alloys and −11 to +27% (6 values) in ZrO2 and its alloys."], "members": [{"member": "n = 0 (Hf32O64)", "r²SCAN+rVV10": 21.3, "r²SCAN": 21.9, "PBEsol": 22.6, "LDA": 21.4}, {"member": "n = 1 (Hf31SrO63)", "r²SCAN+rVV10": 21.7, "r²SCAN": 22.6, "PBEsol": 23.2, "LDA": 21.9}, {"member": "n = 2 (Hf30Sr2O62)", "r²SCAN+rVV10": 24.3, "r²SCAN": 24.6, "PBEsol": 25.8, "LDA": 24.8}], "agreement": {"margin": 0.2, "all methods": {"on_each_member's_sign": {"agree": 3, "disagree": 0}, "on_each_pair's_order": {"agree": 3, "disagree": 0}}, "r²SCAN against r²SCAN+rVV10": {"on_each_member's_sign": {"agree": 3, "disagree": 0}, "on_each_pair's_order": {"agree": 3, "disagree": 0}, "mean_difference": 0.6, "mean_absolute_difference_as_percent_of_the_mean_size": 2.7, "mean_absolute_difference_in_changes_between_members_as_percent_of_their_mean_size": 20.0}, "PBEsol against r²SCAN+rVV10": {"on_each_member's_sign": {"agree": 3, "disagree": 0}, "on_each_pair's_order": {"agree": 3, "disagree": 0}, "mean_difference": 1.43, "mean_absolute_difference_as_percent_of_the_mean_size": 6.4, "mean_absolute_difference_in_changes_between_members_as_percent_of_their_mean_size": 6.7}, "LDA against r²SCAN+rVV10": {"on_each_member's_sign": {"agree": 3, "disagree": 0}, "on_each_pair's_order": {"agree": 3, "disagree": 0}, "mean_difference": 0.267, "mean_absolute_difference_as_percent_of_the_mean_size": 1.2, "mean_absolute_difference_in_changes_between_members_as_percent_of_their_mean_size": 13.3}}}, {"quantity": "the polar phase's e33, in C/m²", "methods_and_checks": ["DFT, for one domain at 0 K, from structures that the learned potential PET-MAD proposed. Each functional has its own relaxations. Signs are for an axis along the polarisation, as counted from the fluorite structure. This quantity wasn't checked against measurements in HfO2 or ZrO2."], "members": [{"member": "n = 0 (Hf32O64)", "r²SCAN+rVV10": -1.75, "r²SCAN": -1.55, "PBEsol": -1.67, "LDA": -1.88}, {"member": "n = 1 (Hf31SrO63)", "r²SCAN+rVV10": -1.85, "r²SCAN": -1.61, "PBEsol": -1.75, "LDA": -2.02}, {"member": "n = 2 (Hf30Sr2O62)", "r²SCAN": -1.41, "PBEsol": -1.55, "LDA": -1.88}]}, {"quantity": "the polar phase's d33 with its plane clamped, in pm/V", "methods_and_checks": ["DFT, for one domain at 0 K, from structures that the learned potential PET-MAD proposed. Each functional has its own relaxations. Signs are for an axis along the polarisation, as counted from the fluorite structure. This quantity wasn't checked against measurements in HfO2 or ZrO2."], "members": [{"member": "n = 0 (Hf32O64)", "r²SCAN+rVV10": -2.49, "r²SCAN": -2.71, "PBEsol": -2.52, "LDA": -2.19}, {"member": "n = 1 (Hf31SrO63)", "r²SCAN+rVV10": -3.32, "r²SCAN": -3.69, "PBEsol": -3.49, "LDA": -3.08}, {"member": "n = 2 (Hf30Sr2O62)", "r²SCAN": -5.82, "PBEsol": -5.72, "LDA": -5.63}]}, {"quantity": "the monoclinic phase's static permittivity normal to the film, with its long axis (when stress-free) at about 55° to the film's normal, its twofold axis at about 55° to the film's normal and the normal within its acute angle", "methods_and_checks": ["DFT, for one domain at 0 K, from structures that the learned potential PET-MAD proposed. Each functional has its own relaxations. Against measurements, the static permittivity of stress-free cells in r²SCAN+rVV10 had errors of −31 to +145% (8 values) in HfO2 and its alloys and −11 to +27% (6 values) in ZrO2 and its alloys."], "members": [{"member": "n = 0 (Hf32O64)", "note": "In every method the monoclinic cell lies 29 to 33% of the way from the pure phase to the tetragonal phase, so its permittivity can be far from an undistorted one's.", "r²SCAN+rVV10": 19.1, "r²SCAN": 19.5, "PBEsol": 19.9, "LDA": 19.1}, {"member": "n = 1 (Hf31SrO63)", "note": "In every method the monoclinic cell lies 34 to 44% of the way from the pure phase to the tetragonal phase, so its permittivity can be far from an undistorted one's.", "r²SCAN+rVV10": 21.9, "r²SCAN": 20.9, "PBEsol": 22.0, "LDA": 23.0}], "agreement": {"margin": 0.2, "all methods": {"on_each_member's_sign": {"agree": 2, "disagree": 0}, "on_each_pair's_order": {"agree": 1, "disagree": 0}}, "r²SCAN against r²SCAN+rVV10": {"on_each_member's_sign": {"agree": 2, "disagree": 0}, "on_each_pair's_order": {"agree": 1, "disagree": 0}, "mean_difference": -0.3, "mean_absolute_difference_as_percent_of_the_mean_size": 3.4, "mean_absolute_difference_in_changes_between_members_as_percent_of_their_mean_size": 50.0}, "PBEsol against r²SCAN+rVV10": {"on_each_member's_sign": {"agree": 2, "disagree": 0}, "on_each_pair's_order": {"agree": 1, "disagree": 0}, "mean_difference": 0.45, "mean_absolute_difference_as_percent_of_the_mean_size": 2.2, "mean_absolute_difference_in_changes_between_members_as_percent_of_their_mean_size": 25.0}, "LDA against r²SCAN+rVV10": {"on_each_member's_sign": {"agree": 2, "disagree": 0}, "on_each_pair's_order": {"agree": 1, "disagree": 0}, "mean_difference": 0.55, "mean_absolute_difference_as_percent_of_the_mean_size": 2.7, "mean_absolute_difference_in_changes_between_members_as_percent_of_their_mean_size": 39.3}}}]}